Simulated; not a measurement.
{"formula": "Cu2ZnGeS4", "space_group": "I-42m", "property": "core-level binding energy in X-ray photoemission", "of": {"line": "Zn 2p3/2"}, "method": {"name": "HSE06 without the valence electrons' spin–orbit coupling, with a core electron taken out of one atom in a supercell of 64 atoms, and the valence electrons relaxed (ΔSCF)", "program": "dft", "known_error": "In our tests without moments, this calculation in HSE06 put 15 measured lines of elements past Ti too low by 0.4 to 2.8 eV, so only differences between one element's crystals should be set against measurements."}, "notes": ["The hole leaves the supercell charged. The DFT code adds 0.24 eV for its periodic images, with the electrons' permittivity of 7.8 to 8.7 that it gives in r²SCAN.", "Counted from the valence band's top, an energy tells as much of that top as of the atom's charge, and a spectrum that is counted from the Fermi level would lie higher.", "The energies are the calculation's own, with no measured line to set their scale. In the supercell, the DFT code's search for a lower state of the electrons was off. Satellites, vibrations and surfaces are left out.", "The remaining notes are on the crystal's structure and ground state.", "r²SCAN puts Cu's and Ag's filled d levels too high, so such a compound's gap is typically 0.6 to 1.1 eV too narrow, and can close."], "structure": {"cell": {"a": 5.28, "c": 10.627}, "sites": [["Cu", "4d", 0, 0.5, 0.25], ["Zn", "2a", 0, 0, 0], ["Ge", "2b", 0, 0, 0.5], ["S", "8i", 0.2422, 0.2422, 0.3731]], "relaxed_in": "r²SCAN", "starting_structure": "a calculated one from the Materials Project"}, "values": {"binding_energy_from_the_valence_band_top_eV": 1018.89, "counted_from": "the valence band's top"}, "ground_state": {"method": "r²SCAN", "program": "dft", "energy_above_hull_meV_per_atom": 0, "magnetic_order": "none"}, "notes_on_the_results": {"notes": ["The same calculation in plain r²SCAN gives 1024.77 eV. Part of that difference is the core's own, and alike in all of the element's crystals."]}, "run_times": {"this_property": ["HSE06 single point (8 atoms, 72 k-points): 13 s on 16 vCPUs (AMD EPYC).", "r²SCAN DFPT permittivity and Born charges with their ground state (8 atoms, 245 k-points, 245-point k-mesh for the density and further k-points of its own for the field's response): 31 s on 16 vCPUs (AMD EPYC).", "pydefect, image-charge correction: 2 s on 4 vCPUs (AMD EPYC).", "HSE06 ΔSCF core-level binding energy from a ground state and a spin-polarised core-hole run (64 atoms, 9 k-points): 23 min on 32 vCPUs (AMD EPYC).", "r²SCAN single point (8 atoms, 72 k-points): 5 s on 4 vCPUs (AMD EPYC).", "r²SCAN ΔSCF core-level binding energy from a ground state and a spin-polarised core-hole run (64 atoms, 9 k-points): 86 s on 16 vCPUs (AMD EPYC).", "Together these used 13 vCPU-hours."]}}